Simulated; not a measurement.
{"formula": "CaAgGaF6", "space_group": "P-31c", "property": "electric field gradients and quadrupole couplings", "method": {"name": "r²SCAN", "program": "dft", "known_error": "In our tests on 74 crystals, 83 quadrupole couplings of various elements lay typically 10% from the measured ones, and within 25% four times in five, though small ones can be far off."}, "notes": ["The gradients are for atoms at rest. Vzz is the tensor's principal value of largest size. A coupling is the size of eQVzz/h, for the isotope's tabulated quadrupole moment Q (Stone, IAEA, INDC(NDS)-0833, 2021).", "The remaining notes are on the crystal's structure and ground state.", "r²SCAN puts Cu's and Ag's filled d levels too high, so such a compound's gap is typically 1 to 2 eV too narrow, and can close."], "structure": {"cell": {"a": 5.67, "c": 9.343}, "sites": [["Ag", "2b", 0, 0, 0], ["Ca", "2c", "1/3", "2/3", 0.25], ["Ga", "2d", "2/3", "1/3", 0.25], ["F", "12i", 0.048, 0.3937, 0.6379]], "relaxed_in": "r²SCAN", "starting_structure": "a calculated one from the Alexandria database"}, "values": {"sites": {"Ag": {"Vzz_1e21_V_per_m2": 2.33, "asymmetry": 0.0}, "Ca": {"Vzz_1e21_V_per_m2": 3.32, "asymmetry": 0.0, "isotope": "43Ca", "quadrupole_coupling_size_MHz": 3.28, "highest_NQR_line_MHz": 0.702}, "Ga": {"Vzz_1e21_V_per_m2": 1.47, "asymmetry": 0.0, "Vzz_axis": "along c", "isotope": "69Ga", "quadrupole_coupling_size_MHz": 6.06, "highest_NQR_line_MHz": 3.03}, "F": {"Vzz_1e21_V_per_m2": 8.43, "asymmetry": 0.42}}}, "ground_state": {"method": "r²SCAN", "program": "dft", "energy_above_hull_meV_per_atom": 54, "magnetic_order": "none"}, "notes_on_the_results": {"notes": ["By Löwdin's projections, Ga's p orbital along the axis of Vzz holds 0.36 electrons, and the two across it 0.38 each on average. These counts move charge from anions to cations, so they compare only between sites with like neighbours, and to about 0.03 electron. In our tests an imbalance of under 0.2 electron followed the gradient poorly."]}, "run_times": {"this_property": ["r²SCAN single point with electric field gradients (18 atoms, 196 k-points): 18 s on 4 vCPUs (AMD EPYC).", "r²SCAN single point (18 atoms, 196 k-points): 17 s on 4 vCPUs (AMD EPYC).", "Together these used 2.3 vCPU-minutes."]}}